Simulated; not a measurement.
{"formula": "GaAlF4", "space_group": "C2/m", "property": "one free layer's structure and bands, and the energy to peel it off the crystal", "method": {"name": "r²SCAN+rVV10, with HSE06 for the gap that is marked so", "program": "dft", "known_error": "In our tests its exfoliation energies lay within the wide scatter of measurements for three crystals and 35% under the one measurement for a fourth, the gaps of 11 monolayers were on average a fifth narrower than tunnelling spectra give on a substrate (which itself narrows them), and the ionisation energies of three dichalcogenides were within 0.15 eV of the usual values on a substrate, so that with the narrow gaps their affinities came out 0.4 to 0.6 eV too large, while wide-gap BN's ionisation energy was 1.5 eV too small. Those tests were all without HSE06."}, "notes": ["Here k is in the reciprocal vectors of the layer's cell.", "The layer's values leave out spin–orbit coupling.", "The shortest contact between the crystal's layers is F–F.", "The layer was relaxed with about 14 Å of vacuum between its images, keeping its symmetry, and wasn't tested for distortions or unstable vibrations. Its cell is converged to about 0.3% by its stress, with any steps made between relaxations in fixed cells.", "The space group and the ground state are the bulk crystal's, as are the sizes of the errors in the later notes, though their warnings about the method hold for the layer too.", "The remaining notes are on the crystal's structure and ground state.", "The gap of a halide in r²SCAN+rVV10 is typically 25 to 35% too narrow, by our tests."], "caution": "Some of these results are doubtful; see the notes after them.", "structure": {"free_layer": {"layer_group_in_its_standard_setting": "c2/m11", "cell": {"a": 4.937, "b": 4.937, "gamma": 90.78}, "columns": ["element", "x", "y", "height_Å"], "atoms": [["Ga", 0.9085, 0.0915, -2.883], ["Ga", 0.0915, 0.9085, 2.883], ["Al", 0.0, 0.5, 0.0], ["Al", 0.5, 0.0, 0.0], ["F", 0.5688, 0.0427, -1.744], ["F", 0.9573, 0.4312, -1.744], ["F", 0.1964, 0.8036, -0.426], ["F", 0.3028, 0.3028, 0.0], ["F", 0.6973, 0.6973, 0.0], ["F", 0.8036, 0.1964, 0.426], ["F", 0.0427, 0.5688, 1.744], ["F", 0.4312, 0.9573, 1.744]], "relaxed_in": "r²SCAN+rVV10"}, "bulk_crystal": {"cell": {"a": 7.101, "b": 6.999, "c": 6.988, "beta": 115.87}, "sites": [["Ga", "4i", 0.2404, 0, 0.4446], ["Al", "4e", 0.25, 0.25, 0], ["F", "4g", 0, 0.2977, 0], ["F", "4i", 0.1719, 0, 0.9305], ["F", "8j", 0.1432, 0.3085, 0.725]], "relaxed_in": "r²SCAN+rVV10", "starting_structure": "a calculated one from the Alexandria database"}}, "values": {"exfoliation_energy_meV_per_Å2": 16.3, "exfoliation_energy_meV_per_atom": 34, "exfoliation_energy_without_relaxing_the_layer_meV_per_Å2": 22.8, "layer_band_gap_eV": 4.85, "layer_gap_is_direct": false, "layer_least_direct_gap_eV": 5.05, "layer_valence_top_at": "k = (0.5, −0.5)", "layer_conduction_bottom_at": "k = (0.5, 0)", "layer_band_gap_hse06_eV": 5.4, "layer_ionisation_energy_eV": 6.55, "layer_electron_affinity_eV": 1.7, "layer_magnetic_order": "none", "layer_thickness_between_outermost_nuclei_Å": 5.77, "layer_strain_when_freed_percent": {"least": -1.0, "greatest": -0.9}, "layer_spacing_in_the_crystal_Å": 6.29, "shortest_contact_between_layers_Å": 2.91}, "ground_state": {"method": "r²SCAN+rVV10", "program": "dft", "energy_above_hull_meV_per_atom": 136, "magnetic_order": "none"}, "notes_on_the_results": {"notes": ["Where the edges lie is less sure than the gap, since other valleys may come close.", "In HSE06, by the DFT code, at the same positions and without spin–orbit coupling, the layer's gap is 5.40 eV, indirect by 0.22 eV. The crystal's gap in HSE06 is 4.49 eV.", "The remaining notes are on the crystal's structure and ground state.", "Another structure of this formula, one built by analogy with a form of TlAlF₄, in space group C2/c, lies 11 meV per atom below the crystal."]}, "run_times": {"this_property": ["r²SCAN+rVV10 single point, 6 runs (12 atoms): from 10 s to 11 s (both of those: 5×5×5 k-mesh) on 4 vCPUs (AMD EPYC), summing to 62 s.", "r²SCAN+rVV10 single point, 2 runs (12 atoms, 5×5×5 k-mesh): 6 to 8 s each on 16 vCPUs (AMD EPYC).", "r²SCAN+rVV10 relaxation in a fixed cell, 4 runs (12 atoms, 25 k-points, cell with vacuum): from 6 s (4 steps) to 9 s (7 steps) on 16 vCPUs (AMD EPYC), summing to 29 s.", "r²SCAN+rVV10 single point with band energies, 2 runs (12 atoms, 25 k-points, cell with vacuum): 9 s (bands at 49 k-points) and 10 s (bands at 47 k-points) on 16 vCPUs (AMD EPYC).", "HSE06 single point with band energies, 2 runs (12 atoms): 9 s (45 k-points, bands at 2 k-points) and 13 s (15 k-points, bands at 3 k-points, cell with vacuum) on 16 vCPUs (AMD EPYC).", "Together these used 27 vCPU-minutes."]}}